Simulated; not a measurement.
{"formula": "Sc5Ge2Bi2", "space_group": "Cmce", "property": "Bader charges", "method": {"name": "r²SCAN, with Bader's analysis of the density", "program": "our DFT code", "known_error": "In our tests on over 100 crystals, our DFT code's and VASP's mean charges of an element differed by 0.01 e in the median, and by about 0.3 e at most, in perchlorates, where our DFT code's match a calculation with all the electrons."}, "notes": ["A Bader charge is not an oxidation state: in a salt it's usually smaller, and in an alloy it also counts how the atoms share the space.", "Our own script averages the atoms' charges, and gives any maximum of the density on a bond between two like atoms of a non-metal or metalloid to those atoms.", "Electrons between the atoms, as in an electride, count as an atom's unless the density has a maximum there.", "The values leave out spin–orbit coupling."], "structure": {"cell": {"a": 14.457, "b": 7.528, "c": 7.542}, "sites": [["Sc", "4a", 0, 0, 0], ["Sc", "16g", 0.1206, 0.1585, 0.3404], ["Ge", "8f", 0, 0.1436, 0.6416], ["Bi", "8d", 0.2061, 0, 0]], "relaxed_in": "r²SCAN", "starting_structure": "a calculated one from the Alexandria database"}, "values": {"mean_charges_e": {"Sc": 1.48, "Ge": -2.05, "Bi": -1.65}, "mean_basin_volumes_Å3": {"Sc": 12.6, "Ge": 30.2, "Bi": 41.0}}, "ground_state": {"method": "r²SCAN", "program": "our DFT code", "energy_above_hull_meV_per_atom": 0, "magnetic_order": "none"}, "run_times": {"this_property": ["Our DFT code, r²SCAN single point with Bader charges (18 atoms, 240 k-points): 33 s on 16 vCPUs (Intel Xeon)."]}}